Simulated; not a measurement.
{"formula": "CaUO4", "space_group": "R-3m", "property": "lattice thermal conductivity", "of": {"temperature_K": 300}, "method": {"name": "the phonons' Boltzmann equation with three-phonon, four-phonon and isotope scattering, and wave-like tunnelling between branches, on forces from r²SCAN", "program": "The DFT code, phono3py 4.13 and FourPhonon 1.3, with our own scripts for the force constants", "known_error": "In our test of r²SCAN near 300 K on 44 crystals that are bonded in three dimensions, it lay typically 13% above single crystals' measured values and 50% above polycrystals', and one in ten was off by a factor of 2."}, "notes": ["The crystal is taken as perfectly ordered, and any mixing of its elements on one kind of site, as in a solid solution, would usually lower the conductivity, and greatly if their masses differ widely.", "The conductivity is a mean over directions, for the perfect lattice as it is at 0 K, whether or not that survives to this temperature.", "The force constants were fitted to the forces in 124 randomly displaced supercells, with Born charges found by perturbation theory with r²SCAN.", "The strongest bonds set the cubic forces' share, which says little of a loosely held atom.", "The carriers' medians are weighted by the heat that each mode carries, and that of the free path needn't be the product of the other two. These medians follow whichever modes still carry the heat, so more scattering can raise them.", "Branches are counted from the lowest at each wavevector.", "The phonons' mesh has 2,025 wavevectors, and a listed mode's share of the heat is that of all its equivalent wavevectors together. The modes nearest Γ also stand for the longer waves that the mesh misses, so their shares, and those of the lowest frequencies, depend on the mesh.", "Tunnelling between branches is in the conductivity, and is left out of the shares of the heat and of the medians.", "The grains' walls are taken to scatter every phonon. The values by axis within one grain have the bulk crystal's tunnelling.", "Wavevectors q are in the reciprocal axes of the conventional cell.", "The vibrations are calculated without spin–orbit coupling, which can shift them with such heavy atoms.", "The remaining notes are on the crystal's structure and ground state.", "Where empty 5f levels set the gap, that in r²SCAN can be far narrower than a hybrid functional's, and we haven't tested it against measurement.", "With spin–orbit coupling a gap in r²SCAN is usually too narrow, so it needn't be nearer the real one than the gap without."], "values": {"conductivity_W_per_m_K": 10, "conductivity_by_axis_W_per_m_K": {"a": 11, "b": 11, "c": 8.0}, "isotopically_pure_conductivity_W_per_m_K": 10, "conductivity_in_100_nm_grains_W_per_m_K": 7.3, "conductivity_by_axis_within_one_100_nm_grain_W_per_m_K": {"a": 8.3, "b": 8.3, "c": 5.2}, "frequency_below_which_heat_is_carried_in_100_nm_grains_cm-1": {"50%": 108, "90%": 375}, "percent_of_heat_by_the_lowest_three_branches_in_100_nm_grains": 68, "lattice_thermal_diffusivity_mm2_per_s": 3.9, "isochoric_heat_capacity_MJ_per_m3_K": 2.57, "heat_carriers": {"median_free_path_nm": 20, "median_speed_km_per_s": 3.0, "median_lifetime_ps": 7.3, "percent_of_heat_capacity_that_carries_half_the_heat": 2.6}, "frequency_below_which_heat_is_carried_cm-1": {"50%": 86, "90%": 325}, "percent_of_heat_by_frequency_cm-1": {"0 to 50": 29, "50 to 100": 29, "100 to 150": 17, "150 to 200": 5, "200 to 250": 3, "250 to 300": 6, "300 to 350": 3, "350 to 400": 3, "400 to 450": 1, "450 to 500": 1, "over 500": 4}, "percent_of_heat_by_branch": {"1": 22, "2": 28, "3": 27, "4": 2, "5": 2, "6": 1, "7 to 18": 18}, "modes_that_carry_the_most_heat": [{"branch": 3, "at": "q = (1/15, 0, 0)", "equivalent_wavevectors": 6, "frequency_cm-1": 38, "speed_km_per_s": 5.8, "lifetime_ps": 55, "percent_of_heat": 5.4}, {"branch": 1, "at": "q = (1/15, 0, 0)", "equivalent_wavevectors": 6, "frequency_cm-1": 18, "speed_km_per_s": 3.0, "lifetime_ps": 120, "percent_of_heat": 3.1}, {"branch": 2, "at": "q = (0, 1/15, 1/3)", "equivalent_wavevectors": 6, "frequency_cm-1": 32, "speed_km_per_s": 3.4, "lifetime_ps": 72, "percent_of_heat": 2.1}, {"branch": 3, "at": "q = (1/15, 0, 1/3)", "equivalent_wavevectors": 6, "frequency_cm-1": 55, "speed_km_per_s": 5.7, "lifetime_ps": 24, "percent_of_heat": 2.0}, {"branch": 3, "at": "q = (0, 0, 1/3)", "equivalent_wavevectors": 2, "frequency_cm-1": 35, "speed_km_per_s": 5.4, "lifetime_ps": 64, "percent_of_heat": 1.9}, {"branch": 2, "at": "q = (1/15, 0, 0)", "equivalent_wavevectors": 6, "frequency_cm-1": 22, "speed_km_per_s": 3.5, "lifetime_ps": 48, "percent_of_heat": 1.8}, {"branch": 2, "at": "q = (1/15, 1/15, 1/3)", "equivalent_wavevectors": 12, "frequency_cm-1": 42, "speed_km_per_s": 3.4, "lifetime_ps": 28, "percent_of_heat": 1.3}, {"branch": 1, "at": "q = (0, 1/15, 1/3)", "equivalent_wavevectors": 6, "frequency_cm-1": 28, "speed_km_per_s": 3.2, "lifetime_ps": 48, "percent_of_heat": 1.3}], "heat_capacity_weighted_anharmonic_linewidth_percent_of_frequency": 1.8, "cubic_forces_at_classical_thermal_displacements_percent_of_harmonic": 13, "four_phonon_percent_of_heat_carrying_phonons_scattering": 4, "tunnelling_percent_of_conductivity": 3}, "structure": {"cell": {"a": 3.874, "c": 17.617}, "sites": [["Ca", "3a", 0, 0, 0], ["U", "3b", 0, 0, 0.5], ["O", "6c", 0, 0, 0.137], ["O", "6c", 0, 0, 0.3884]], "relaxed_in": "r²SCAN", "starting_structure": "a calculated one from the Materials Project"}, "ground_state": {"method": "r²SCAN", "program": "dft", "energy_above_hull_meV_per_atom": 0, "magnetic_order": "none"}, "notes_on_the_results": {"notes": ["The conductivity would be 4% higher without four-phonon scattering, and unchanged in the relaxation-time approximation.", "Our own correction for the longest sound waves, which phono3py's mesh samples poorly, gives 9% of the conductivity.", "Tunnelling isn't calculated again for the mean values without four-phonon scattering, with one isotope of each element and in grains, but is held at 0.35 W/(m K).", "By the fitted force constants, the lowest optical mode at Γ is 161 cm⁻¹, moving the atoms mostly perpendicular to c, with 73% of its kinetic energy on Ca and 21% on U; and the lowest mode of the waves that double the cell, at q = (0, 0, 3/2), is 70 cm⁻¹, moving the atoms mostly perpendicular to c, with 89% of its kinetic energy on U and 11% on O.", "A separate calculation of its harmonic spectrum, by frozen waves, found no imaginary mode at its own wavevectors."]}, "run_times": {"this_property": ["Drawing of randomly displaced supercells: 1 s on 4 vCPUs (Intel Xeon).", "r²SCAN single point, 128 runs: from 10 s (18 atoms, 2×2×2 k-mesh) to 57 s (30 atoms, 16 k-points) on 4 vCPUs (AMD EPYC), summing to 58 min.", "r²SCAN DFPT permittivity and Born charges with their ground state (6 atoms, 196 k-points, 256-point k-mesh for the field's response in a reduced basis, 576-point k-mesh for the sum of the electric susceptibility): 2.2 min on 4 vCPUs (AMD EPYC).", "phono3py and FourPhonon, phonon Boltzmann transport with three-phonon scattering and randomly sampled four-phonon processes, after a fit of force constants to given forces (6 atoms, 2,025 three-phonon q-points): 3.0 min on 16 vCPUs (AMD EPYC).", "Together these used 4.8 vCPU-hours."]}}